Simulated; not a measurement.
{"formula": "Na6Pb3P4S16", "space_group": "R3m", "property": "refractive index and optical absorption", "method": {"name": "r²SCAN by independent particles, moved to HSE06's gap, without excitons, local fields, phonons or spin–orbit coupling", "program": "dft", "known_error": "In our tests on 54 crystals with direct gaps over 1.2 eV, it missed the refractive index measured below the gap by 3% on average, while Abbe numbers were about a quarter too high, and absorption near the edge was often only half the measured."}, "notes": ["If p, d or f levels of Pb form a band edge, spin–orbit coupling mixes them, which can brighten a weak or forbidden transition, though not one that parity forbids, and can shrink the spread between polarisations.", "The onsets share the error of HSE06's gap. In our tests on 56 compounds of Tl, Pb or Bi, HSE06 without spin–orbit coupling missed the measured gap by 0.5 eV on average, and was usually too wide.", "Coordinates of k are in the reciprocal axes of the conventional cell.", "The remaining notes are on the crystal's structure and ground state.", "The gap in r²SCAN is typically 20 to 30% too narrow, by our tests.", "With spin–orbit coupling a gap in r²SCAN is usually too narrow, so it needn't be nearer the real one than the gap without."], "caution": "Some of these results are doubtful; see the notes after them.", "structure": {"cell": {"a": 19.495, "c": 6.202}, "sites": [["Na", "18c", 0.0207, 0.2365, 0], ["Pb", "9b", 0.2448, 0.7552, 0.1314], ["P", "3a", 0, 0, 0.7834], ["P", "9b", 0.1581, 0.8419, 0.4397], ["S", "3a", 0, 0, 0.4536], ["S", "9b", 0.0991, 0.9009, 0.3648], ["S", "9b", 0.169, 0.831, 0.7642], ["S", "9b", 0.2755, 0.7245, 0.5563], ["S", "18c", 0.0973, 0.3661, 0.3007]], "relaxed_in": "r²SCAN", "starting_structure": "a measured one from the Crystallography Open Database"}, "values": {"refractive_index_at_long_wavelengths": 2.3, "electronic_permittivity": 5.28, "refractive_index_at_589_nm": 2.42, "refractive_index_at_589_nm_by_polarisation": {"across c": 2.45, "along c": 2.37}, "birefringence_at_long_wavelengths": 0.056, "birefringence_at_589_nm": 0.071, "abbe_number": 14, "onset_of_direct_absorption_at_1_per_μm_eV": 3.5, "onset_above_band_gap_eV": 0.22, "onset_of_direct_absorption_at_10_per_μm_eV": 3.89, "direct_absorption_at_589_nm_per_μm": 0, "efficiency_of_an_ideal_solar_cell_0.5_μm_thick_by_direct_absorption_percent": 1.5}, "ground_state": {"method": "r²SCAN", "program": "dft", "energy_above_hull_meV_per_atom": 0, "magnetic_order": "none"}, "notes_on_the_results": {"notes": ["Every transition is moved up by 0.61 eV, which makes the least direct gap 3.30 eV, as in HSE06. That is also its band gap, to within 0.02 eV.", "The transition across r²SCAN's least direct gap, at the zone-boundary point k = (0, 1, 0.5), is weak: its Kane energy 2|p|²/m is 0.19 eV, as a mean over polarisations (0.29 across c and 0.00 along c). That is summed over the 2 transitions within about 0.03 eV of the lowest. The first transition at that point whose mean Kane energy is 1 eV or more lies 0.93 eV higher.", "Some polarisation reaches 1 per μm at 3.45 eV, and at 3.58 eV all of them do, a spread of 0.13 eV. By axis, it is first reached at 3.45 eV across c and 3.58 eV along c.", "Up to 10 eV, the mean ε₂, smoothed by 0.1 eV, has peaks of 8.1 at 4.8 eV, 6.5 at 6.6 eV and 6.3 at 8.8 eV.", "Spin–orbit coupling, which is left out, narrows the least direct gap by 0.39 eV, and may move the onsets by as much. A solar cell's efficiency could be far from this one."]}, "run_times": {"this_property": ["HSE06 single point with band energies (29 atoms, 16 k-points, bands at 1 k-point): 49 s on 32 vCPUs (AMD EPYC).", "r²SCAN single point with independent-particle optics, 2 runs (29 atoms, 32 k-points): 62 s (1 k-point for the optics, 56 empty bands) and 24 min (126 empty bands, k·p interpolation between the k-points) on 4 vCPUs (AMD EPYC).", "Together these used 2.1 vCPU-hours."]}}